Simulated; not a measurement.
{"formula": "SrBi3", "space_group": "Pm-3m", "property": "surface energy and work function", "of": {"face": "(1 0 0)", "terminations": ["SrBi, with 2 Bi at 2.51 Å beneath it as cut", "2 Bi, with SrBi at 2.51 Å beneath it as cut"]}, "method": {"name": "r²SCAN+rVV10 on a slab", "program": "dft", "known_error": "In our r²SCAN tests, work functions were 0.2 eV too low on average and up to 0.7 (37 faces of 16 crystals), and five elements' mean surface energies within 21% of measurement; compounds' are untested."}, "notes": ["The surface stress is rough: in our test on one face of a metal, it went from 0.8 to 1.9 N/m with the mesh and the thickness.", "The cut breaks 15.9 Sr–Bi (3.55 Å) bonds per nm², for the two new faces together.", "The slab's two sides differ, so its energy and stress are their means, and any pair of numbers is in the order of the terminations.", "The slab is bare and stoichiometric. A learned potential (PET-OMat) chose its cut and starting positions, from which r²SCAN+rVV10 relaxed it, with its middle held. A reconstruction may have been missed, and no other thickness was tried.", "The values leave out spin–orbit coupling."], "values": {"mean_surface_energy_J_per_m2": 0.64, "work_function_eV": [3.32, 4.46], "mean_tensile_surface_stress_averaged_over_directions_N_per_m": 1.3, "outer_atoms_move_out_from_slab_middle_A": [{"Sr": -0.15, "Bi": -0.08}, {"Bi": 0.01}]}, "structure": {"cell": {"a": 5.019}, "sites": [["Sr", "1a", 0, 0, 0], ["Bi", "3c", 0, 0.5, 0.5]], "relaxed_in": "r²SCAN+rVV10", "starting_structure": "a calculated one from the Materials Project", "slab": {"atoms": 12, "thickness_A": 15.1, "surface_cell": {"a": 5.02, "b": 5.02, "gamma": 90.0}}}, "ground_state": {"method": "r²SCAN+rVV10", "program": "dft", "energy_above_hull_meV_per_atom": 35, "magnetic_order": "none"}, "notes_on_the_results": {"notes": ["Another cut of this face gives 0.58 J/m²."]}, "run_times": {"this_property": ["The learned potential PET-OMat, first guess at the structure, which DFT may not use (4 atoms): 12 s on 4 vCPUs (AMD EPYC).", "The learned potential PET-OMat, screening and relaxations of candidate slabs, 3 runs (at most 112 atoms): from 21 s (1 face) to 64 s (9 faces) on 16 vCPUs, summing to 2.2 min.", "r²SCAN+rVV10 relaxation in a fixed cell, 6 runs (cell with vacuum): from 14 s (20 atoms, 36 k-points, 4 steps) to 89 s (32 atoms, 24 k-points, 7 steps) on 16 vCPUs (AMD EPYC), summing to 4.1 min.", "r²SCAN+rVV10 single point, 8 runs: from 9 s (8 atoms, 832 k-points) to 79 s (32 atoms, 48 k-points, cell with vacuum) on 16 vCPUs (AMD EPYC), summing to 5.1 min.", "r²SCAN+rVV10 single point, 3 runs (4 atoms): from 16 s (1,573 k-points) to 37 s (1,672 k-points) on 4 vCPUs (AMD EPYC), summing to 88 s.", "Together these used 3.1 vCPU-hours.", "These runs were for 6 cuts of its faces together."]}}